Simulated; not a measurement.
{"formula": "Rh2AuAl3", "space_group": "P4/mmm", "property": "electric field gradients and quadrupole couplings", "method": {"name": "r²SCAN", "program": "dft", "known_error": "These runs use's own PAW data, which differ from the ground state's."}, "notes": ["The gradients are for atoms at rest. Vzz is the tensor's principal value of largest size. A coupling is the size of eQVzz/h, for the isotope's tabulated quadrupole moment Q (Stone, IAEA, INDC(NDS)-0833, 2021). A site's number counts its element's sites in the structure's order.", "Spin–orbit coupling is left out, which can move the gradients at and beside Au. In our tests it moved some heavy elements' by next to nothing, and Bi's in Bi₂Se₃ by over half."], "caution": "Some of these results are doubtful; see the notes after them.", "structure": {"cell": {"a": 2.979, "c": 9.57}, "sites": [["Rh", "2g", 0, 0, 0.3407], ["Au", "1a", 0, 0, 0], ["Al", "1d", 0.5, 0.5, 0.5], ["Al", "2h", 0.5, 0.5, 0.187]], "relaxed_in": "r²SCAN", "starting_structure": "a calculated one from the Alexandria database"}, "values": {"sites": {"Rh": {"Vzz_1e21_V_per_m2": 1.61, "asymmetry": 0.0}, "Au": {"Vzz_1e21_V_per_m2": 6.15, "asymmetry": 0.0, "Vzz_axis": "along c", "isotope": "197Au", "quadrupole_coupling_size_MHz": 81.4, "highest_NQR_line_MHz": 40.7}, "Al1": {"Vzz_1e21_V_per_m2": -0.18, "asymmetry": 0.0, "isotope": "27Al", "quadrupole_coupling_size_MHz": 0.647, "highest_NQR_line_MHz": 0.194}, "Al2": {"Vzz_1e21_V_per_m2": 0.43, "asymmetry": 0.0, "isotope": "27Al", "quadrupole_coupling_size_MHz": 1.53, "highest_NQR_line_MHz": 0.46}}}, "ground_state": {"method": "r²SCAN", "program": "dft", "energy_above_hull_meV_per_atom": 55, "magnetic_order": "none"}, "notes_on_the_results": {"notes": ["By Löwdin's projections in the DFT code, Au's d orbitals hold 9.60 electrons, and dxy + dx²−y² − (dxz + dyz)/2 − dz² is +0.02, with z along the axis of Vzz. These counts move charge from anions to cations, so they compare only between sites with like neighbours, and to about 0.03 electron. A positive imbalance makes Vzz more positive, but uneven p orbitals, which aren't counted, often outweigh it.", "The gradient at Au is less sure than the known error says. Those of linear gold(I) were 11 to 38% too small, and those of square-planar gold(III) up to 1.9 mm/s off, most of all where the measured one is near zero.", "At Rh, Al1 and Al2, a coarser mesh of k-points may change the gradient by up to a quarter, or by 0.04 × 10²¹ V/m² where it is small."]}, "run_times": {"this_property": ["r²SCAN single point with electric field gradients (6 atoms, 4,332 k-points): 22 s on 4 vCPUs (Intel Xeon).", "r²SCAN single point with electric field gradients on a coarser k-mesh as a check (6 atoms, 2,250 k-points): 30 s on 4 vCPUs (Intel Xeon).", "r²SCAN single point (6 atoms, 1,014 k-points): 15 s on 4 vCPUs (Intel Xeon).", "Together these used 4.5 vCPU-minutes."]}}